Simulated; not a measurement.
{"material": "amorphous Al₀.₇Si₀.₃O₁.₆₅ on 4H-SiC", "family": "amorphous insulators on GaN and silicon carbide", "design": {"channel": "4H-SiC", "host": "Al", "guest": "Si", "share": 0.3, "nitrogen": 0}, "what": "one cell of amorphous Al₀.₇Si₀.₃O₁.₆₅", "formula": "Al32O76Si14", "method": "Quenched from the melt with the learned potential PET-MAD, which also gave the vibrations, and relaxed with its cell in r²SCAN (our DFT code). The gap with vibrations is from one snapshot, so its difference from the gap at rest is noisy. A gap is at Γ. It passes over one filled level for every 20 anions, and up to as many empty ones that are spread over fewer than ten atoms. Our DFT code is version 0.2.0, and VASP is version 6.6.1, in our patched build r10. PET-MAD gives forces in two ways, as the gradient of its energy and by a quicker direct prediction, which needn't agree with it. This cell was quenched with the gradient, and the glasses in the method's own check against measurements with the direct forces. The optical permittivity is from r²SCAN in VASP.", "check_against_measurements": {"summary": "Barriers for holes were compared with 18 photoemission values from three groups, mostly of simple oxides on GaN. A change of insulator within one group's values was 0.63 eV off, against 1.03 eV for predicting no change, but among the metal oxides alone it was hardly better than predicting no change. Barriers for electrons failed the same check (1.6 eV off, no better than no change), and oxynitrides, the interface's own dipole and the other properties are unchecked.", "properties": {"barrier for holes": {"bar": "missed, with an error in a change of 0.63 eV, where 0.5 was allowed and predicting no change gives 1.03", "least_change_taken_as_resolved": "0.65 eV"}}, "failed": {"barrier for electrons": "an error in a change of 1.63 eV, against a bar of 0.50 and 1.60 for predicting no change"}}, "known_limit": "Against 12 measured cases on GaN and SiC, ten of this method's conduction edges were within about 0.8 eV, as often high as low. MgO's was about 3 eV too low, and that of an oxide of Al and Ti 1.5 eV too high. So a change in the barrier for electrons between insulators was no better than predicting none.", "caveats": ["By our own rule, a cell is partly crystallised if its cations' strongest Bragg peak is over half a perfect crystal's. Glassy ones have 0.15 to 0.4 of it, and some lie between.", "The hybrid's gaps of these glasses can miss those of real films by about 2 eV either way. Silica's is 9.9 eV against a measured 8.9 (Afanas'ev and Stesmans, 2000), and MgO's barriers on GaN are 2.3 eV for holes and 0.1 for electrons, against a measured 1.2 and 2.8 (Supardan and colleagues, 2019)."], "quench_ps": 13.8, "partly_crystallised": false, "density_g_cm3": 2.526, "optical_permittivity_zz": 2.371, "gap_ev": {"r2scan": 4.89, "hse06": 5.997, "dielectric_dependent_pbe0": 8.481, "dielectric_dependent_pbe0_with_vibrations": 8.183}, "cations": {"Al": {"anions_around": 4.25, "median_bond_angstrom": 1.785}, "Si": {"anions_around": 4.0, "median_bond_angstrom": 1.615}}, "largest_force_left_ev_angstrom": 0.055, "structure_from_learned_potential": {"lattice_angstrom": [[11.782, 0.0, 0.0], [0.0, 11.782, 0.0], [0.0, 0.0, 11.782]], "sites_fractional": [["O", 0.3286, 0.1953, 0.8301], ["O", 0.9605, 0.0499, 0.6922], ["O", 0.2597, 0.7686, 0.1553], ["Si", 0.6131, 0.2814, 0.4014], ["Si", 0.0105, 0.5746, 0.9988], ["Al", 0.0354, 0.4042, 0.3216], ["Al", 0.5119, 0.898, 0.9487], ["O", 0.3719, 0.431, 0.3488], ["O", 0.1419, 0.9459, 0.5674], ["O", 0.6591, 0.8733, 0.9326], ["Al", 0.6443, 0.106, 0.7218], ["Al", 0.3382, 0.4905, 0.6892], ["Si", 0.5422, 0.891, 0.6167], ["Si", 0.7712, 0.5332, 0.787], ["O", 0.4557, 0.4172, 0.6261], ["O", 0.4907, 0.6214, 0.4774], ["Al", 0.9066, 0.7231, 0.7997], ["O", 0.6545, 0.4874, 0.7383], ["Al", 0.7237, 0.2026, 0.9623], ["O", 0.9364, 0.0421, 0.4442], ["O", 0.9349, 0.5043, 0.2987], ["Al", 0.5029, 0.4306, 0.2637], ["Al", 0.8714, 0.3152, 0.4871], ["O", 0.1613, 0.8778, 0.3298], ["Al", 0.2499, 0.7596, 0.2993], ["Al", 0.1438, 0.9586, 0.9881], ["Al", 0.171, 0.5841, 0.4857], ["Si", 0.3139, 0.3287, 0.8608], ["O", 0.9962, 0.8246, 0.4727], ["O", 0.3059, 0.5452, 0.5508], ["O", 0.8626, 0.8695, 0.838], ["O", 0.8701, 0.2269, 0.9734], ["Al", 0.5228, 0.4236, 0.9828], ["O", 0.7801, 0.869, 0.4554], ["O", 0.0114, 0.2678, 0.7901], ["O", 0.5683, 0.4129, 0.4199], ["O", 0.3064, 0.03, 0.2052], ["Al", 0.9708, 0.1398, 0.3321], ["O", 0.3267, 0.6595, 0.9738], ["O", 0.8982, 0.1243, 0.2063], ["O", 0.9067, 0.6049, 0.0825], ["O", 0.0293, 0.433, 0.9868], ["Al", 0.5589, 0.2441, 0.1182], ["Al", 0.4763, 0.0736, 0.522], ["Al", 0.2372, 0.4726, 0.3082], ["Al", 0.3696, 0.7142, 0.5252], ["O", 0.3299, 0.0705, 0.5385], ["Si", 0.5079, 0.6801, 0.3472], ["O", 0.7529, 0.664, 0.8434], ["O", 0.8444, 0.0067, 0.0435], ["O", 0.261, 0.3529, 0.983], ["O", 0.4611, 0.0078, 0.865], ["O", 0.5874, 0.2877, 0.2634], ["O", 0.4495, 0.3765, 0.8557], ["Al", 0.9684, 0.1124, 0.0624], ["O", 0.8457, 0.6581, 0.4863], ["Al", 0.5542, 0.3759, 0.7317], ["Al", 0.4454, 0.4736, 0.4856], ["Si", 0.0176, 0.1831, 0.6871], ["O", 0.7431, 0.2688, 0.4379], ["O", 0.8662, 0.6004, 0.6964], ["O", 0.1674, 0.8176, 0.9597], ["O", 0.0473, 0.6203, 0.5687], ["O", 0.5324, 0.1899, 0.4597], ["O", 0.6097, 0.7652, 0.3338], ["Al", 0.6447, 0.7672, 0.824], ["O", 0.921, 0.2169, 0.5895], ["O", 0.8401, 0.4397, 0.8552], ["O", 0.7137, 0.0869, 0.8594], ["O", 0.08, 0.9972, 0.1157], ["O", 0.0171, 0.8056, 0.7162], ["O", 0.1067, 0.0799, 0.3394], ["Si", 0.9155, 0.5746, 0.5672], ["O", 0.6386, 0.8284, 0.6899], ["O", 0.4974, 0.7643, 0.8722], ["O", 0.2184, 0.7319, 0.5311], ["Al", 0.7765, 0.9621, 0.921], ["Al", 0.0912, 0.7862, 0.5868], ["O", 0.1468, 0.4009, 0.2098], ["O", 0.8882, 0.7497, 0.2896], ["Al", 0.9062, 0.622, 0.2249], ["O", 0.6762, 0.1472, 0.0948], ["O", 0.6107, 0.2455, 0.7256], ["O", 0.1387, 0.4458, 0.4236], ["O", 0.9913, 0.6385, 0.8818], ["O", 0.1431, 0.1586, 0.6361], ["Al", 0.8646, 0.0696, 0.5705], ["Al", 0.6585, 0.8979, 0.3751], ["O", 0.2519, 0.3967, 0.7598], ["Si", 0.3381, 0.0616, 0.85], ["Al", 0.0707, 0.9565, 0.4304], ["Al", 0.7672, 0.0566, 0.1695], ["Al", 0.1696, 0.997, 0.2338], ["O", 0.7331, 0.0575, 0.6176], ["O", 0.5542, 0.9408, 0.4815], ["O", 0.5287, 0.5651, 0.948], ["Si", 0.382, 0.0385, 0.0949], ["Al", 0.9397, 0.3375, 0.9007], ["O", 0.0451, 0.0152, 0.8966], ["O", 0.3888, 0.6032, 0.7666], ["Al", 0.138, 0.3459, 0.0645], ["O", 0.6919, 0.9923, 0.2721], ["O", 0.8988, 0.4451, 0.5426], ["O", 0.385, 0.7542, 0.3684], ["O", 0.4579, 0.926, 0.0792], ["O", 0.5121, 0.5802, 0.2561], ["Al", 0.9882, 0.938, 0.7874], ["Si", 0.4312, 0.6412, 0.8898], ["O", 0.2814, 0.0319, 0.9792], ["O", 0.6272, 0.3157, 0.9845], ["O", 0.4287, 0.8163, 0.6123], ["Si", 0.2201, 0.718, 0.0363], ["O", 0.5224, 0.0251, 0.6624], ["O", 0.9679, 0.2827, 0.3733], ["Si", 0.8723, 0.7776, 0.423], ["Si", 0.2256, 0.0467, 0.6211], ["O", 0.2622, 0.0037, 0.7489], ["O", 0.4801, 0.3883, 0.1202], ["O", 0.4448, 0.1567, 0.0825], ["O", 0.0721, 0.2184, 0.0656], ["O", 0.2061, 0.6195, 0.3356], ["O", 0.1283, 0.6156, 0.0586]]}, "structure_after_r2scan": {"lattice_angstrom": [[11.79, 0.099, -0.102], [0.099, 11.65, -0.092], [-0.102, -0.092, 11.836]], "sites_fractional": [["O", 0.3268, 0.1963, 0.8295], ["O", 0.9598, 0.0479, 0.688], ["O", 0.2658, 0.7637, 0.1556], ["Si", 0.613, 0.2775, 0.401], ["Si", 0.013, 0.5761, 0.9981], ["Al", 0.0342, 0.4053, 0.3195], ["Al", 0.5134, 0.8985, 0.9507], ["O", 0.3735, 0.4295, 0.3488], ["O", 0.1436, 0.9467, 0.5655], ["O", 0.6603, 0.872, 0.9343], ["Al", 0.6475, 0.1069, 0.7227], ["Al", 0.3374, 0.4892, 0.6873], ["Si", 0.5415, 0.8927, 0.618], ["Si", 0.7713, 0.5334, 0.7838], ["O", 0.455, 0.4126, 0.6262], ["O", 0.4921, 0.6206, 0.4821], ["Al", 0.9086, 0.7216, 0.7974], ["O", 0.6533, 0.4907, 0.7335], ["Al", 0.7223, 0.2006, 0.9636], ["O", 0.9377, 0.0435, 0.4407], ["O", 0.9359, 0.5098, 0.2953], ["Al", 0.5027, 0.4299, 0.2653], ["Al", 0.8706, 0.314, 0.4836], ["O", 0.1626, 0.8761, 0.3277], ["Al", 0.2518, 0.7563, 0.2981], ["Al", 0.1439, 0.9591, 0.9869], ["Al", 0.1708, 0.5836, 0.4847], ["Si", 0.3117, 0.3317, 0.8602], ["O", 0.9977, 0.8255, 0.471], ["O", 0.3074, 0.5432, 0.5489], ["O", 0.8631, 0.8685, 0.8356], ["O", 0.8679, 0.226, 0.976], ["Al", 0.5214, 0.4242, 0.985], ["O", 0.7815, 0.8781, 0.461], ["O", 0.0075, 0.2648, 0.7924], ["O", 0.5706, 0.4112, 0.4226], ["O", 0.305, 0.0314, 0.2038], ["Al", 0.9712, 0.1403, 0.331], ["O", 0.3306, 0.6542, 0.9723], ["O", 0.8976, 0.125, 0.2053], ["O", 0.9115, 0.6138, 0.0811], ["O", 0.0261, 0.4322, 0.9885], ["Al", 0.558, 0.2433, 0.1177], ["Al", 0.4745, 0.077, 0.5256], ["Al", 0.2368, 0.4687, 0.3083], ["Al", 0.369, 0.714, 0.5278], ["O", 0.3289, 0.0747, 0.543], ["Si", 0.5097, 0.6803, 0.354], ["O", 0.7547, 0.6644, 0.8426], ["O", 0.8456, 0.0026, 0.0452], ["O", 0.258, 0.3548, 0.9816], ["O", 0.4606, 0.0079, 0.8669], ["O", 0.5853, 0.2845, 0.2638], ["O", 0.4472, 0.3782, 0.8567], ["Al", 0.9672, 0.1113, 0.0625], ["O", 0.8438, 0.6639, 0.4873], ["Al", 0.5541, 0.3786, 0.7343], ["Al", 0.4466, 0.4715, 0.4872], ["Si", 0.0145, 0.1824, 0.6863], ["O", 0.7443, 0.2607, 0.434], ["O", 0.8663, 0.5994, 0.6945], ["O", 0.1729, 0.8168, 0.9597], ["O", 0.0465, 0.619, 0.5662], ["O", 0.531, 0.1894, 0.4592], ["O", 0.61, 0.7666, 0.3426], ["Al", 0.6443, 0.7666, 0.8236], ["O", 0.9194, 0.2172, 0.5874], ["O", 0.8382, 0.438, 0.8528], ["O", 0.7149, 0.0839, 0.86], ["O", 0.0803, 0.9946, 0.1148], ["O", 0.0177, 0.8047, 0.7148], ["O", 0.1077, 0.0804, 0.3387], ["Si", 0.9144, 0.5764, 0.5651], ["O", 0.6388, 0.8282, 0.6908], ["O", 0.498, 0.7646, 0.8715], ["O", 0.2179, 0.7306, 0.5335], ["Al", 0.7775, 0.9587, 0.9221], ["Al", 0.0912, 0.7872, 0.587], ["O", 0.1454, 0.398, 0.2092], ["O", 0.8817, 0.7557, 0.2904], ["Al", 0.9048, 0.628, 0.2226], ["O", 0.6752, 0.1434, 0.0936], ["O", 0.6142, 0.2479, 0.7333], ["O", 0.1393, 0.4442, 0.4215], ["O", 0.9941, 0.6368, 0.8802], ["O", 0.1409, 0.1606, 0.638], ["Al", 0.8622, 0.0673, 0.5651], ["Al", 0.658, 0.9026, 0.3789], ["O", 0.2501, 0.4001, 0.7585], ["Si", 0.3367, 0.0618, 0.8509], ["Al", 0.0728, 0.9564, 0.4282], ["Al", 0.768, 0.0535, 0.17], ["Al", 0.1704, 0.9958, 0.2333], ["O", 0.7332, 0.0607, 0.6167], ["O", 0.5525, 0.9431, 0.4841], ["O", 0.5337, 0.5648, 0.9464], ["Si", 0.3799, 0.0396, 0.0948], ["Al", 0.9369, 0.3352, 0.903], ["O", 0.042, 0.0152, 0.897], ["O", 0.391, 0.603, 0.764], ["Al", 0.1371, 0.3443, 0.0635], ["O", 0.6941, 0.9917, 0.2733], ["O", 0.8937, 0.4469, 0.5366], ["O", 0.3849, 0.7535, 0.3722], ["O", 0.4576, 0.9255, 0.0796], ["O", 0.5163, 0.5797, 0.2614], ["Al", 0.9859, 0.9383, 0.7857], ["Si", 0.434, 0.6409, 0.8879], ["O", 0.28, 0.0338, 0.9784], ["O", 0.6255, 0.3146, 0.9874], ["O", 0.428, 0.8195, 0.6129], ["Si", 0.2248, 0.715, 0.0354], ["O", 0.5232, 0.0289, 0.6652], ["O", 0.9667, 0.285, 0.3712], ["Si", 0.8713, 0.7826, 0.4243], ["Si", 0.2252, 0.0478, 0.6224], ["O", 0.2613, 0.0023, 0.7494], ["O", 0.4799, 0.3906, 0.1208], ["O", 0.442, 0.1583, 0.0838], ["O", 0.0716, 0.2162, 0.0633], ["O", 0.2061, 0.6179, 0.3357], ["O", 0.1335, 0.6132, 0.0557]]}, "run_times": ["r²SCAN and HSE06 on the channel's crystal in our DFT code (8 atoms): 8 s on 16 vCPUs (Intel Xeon).", "melt and quench of the insulator on the channel with PET-MAD, 10 runs (294 atoms): 681 to 2,397 s each on 16 vCPUs (AMD EPYC, Intel Xeon).", "r²SCAN relaxation of the stack in our DFT code, 10 runs (390 atoms): 151 to 297 s each on 16 vCPUs (AMD EPYC, Intel Xeon).", "melt, quench and vibrations of the glass with PET-MAD, on its energy's gradient, 6 runs (122 atoms): 3,114 to 6,176 s each on 4 vCPUs (AMD EPYC, Intel Xeon).", "r²SCAN relaxation of the glass in our DFT code, 6 runs (122 atoms): 150 to 490 s each on 16 vCPUs (AMD EPYC, Intel Xeon).", "levels of the glass in our DFT code, once with HSE06 and twice with dielectric-dependent PBE0, 6 runs (122 atoms): 171 to 415 s each on 16 vCPUs (AMD EPYC, Intel Xeon)."]}